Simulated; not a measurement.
{"formula": "K4VP2S9", "space_group": "Pna2_1", "property": "magnetic ordering temperature, exchange couplings and magnons", "method": {"name": "r²SCAN+rVV10 fit to collinear orders' energies, with a classical Monte Carlo", "program": "The DFT code and UppASD 6.0.2", "known_error": "On insulators in our tests, it came within a quarter of the measured ordering temperature for 8 of 17, and was mostly too high."}, "notes": ["These values belong to the calculated collinear order, which may well not be the real one, and another order would have others.", "The couplings are from the energies of collinear orders, with the relaxed crystal held. 12 runs were made, in cells of up to 128 atoms. The k-meshes have 4 to 6 points.", "The Curie–Weiss temperature is much rougher than an ordering temperature, and can have the wrong sign where couplings compete.", "With the same couplings, quantum spins S would have mean-field and Curie–Weiss temperatures (S + 1)/S times as large as these classical ones.", "The remaining notes are on the crystal's structure and ground state.", "Without a U, the gap in r²SCAN+rVV10 of a compound with moments on an open d shell can be several times too narrow.", "r²SCAN+rVV10 can choose the wrong magnetic order, or give one to a crystal that really has none."], "caution": "Some of these results are doubtful; see the notes after them.", "values": {"curie_temperature_K": null}, "structure": {"cell": {"a": 19.195, "b": 6.734, "c": 12.745}, "sites": [["K", "4a", 0.0345, 0.2437, 0], ["K", "4a", 0.0678, 0.7502, 0.2003], ["K", "4a", 0.182, 0.7448, 0.6495], ["K", "4a", 0.2158, 0.2502, 0.8503], ["V", "4a", 0.125, 0.141, 0.425], ["P", "4a", 0.019, 0.7489, 0.825], ["P", "4a", 0.2308, 0.7481, 0.0252], ["S", "4a", 0.014, 0.2481, 0.4824], ["S", "4a", 0.0669, 0.4966, 0.7852], ["S", "4a", 0.0696, 0.996, 0.7827], ["S", "4a", 0.0814, 0.2484, 0.2614], ["S", "4a", 0.1248, 0.8272, 0.425], ["S", "4a", 0.1687, 0.2467, 0.5889], ["S", "4a", 0.1808, 0.4998, 0.0671], ["S", "4a", 0.1825, 0.9994, 0.0656], ["S", "4a", 0.2362, 0.2464, 0.3678]], "relaxed_in": "r²SCAN+rVV10", "starting_structure": "a measured one from the Crystallography Open Database"}, "ground_state": {"method": "r²SCAN+rVV10", "program": "dft", "energy_above_hull_meV_per_atom": 0, "magnetic_order": "ferromagnetic", "kind_of_order_is_decided_in_this_method": false}, "notes_on_the_results": {"notes": ["The fit is too poor for any of the figures below to be given as a value. Such a misfit comes from couplings of more than two spins, from orbitals that are filled differently in different orders, or from longer couplings than could be fitted.", "They are fitted to E = −Σ J e·e over pairs of unit vectors, so a positive J favours parallel spins. There are 5 couplings, out to 9.3 Å, which take in those of longer bonds. Of the couplings, 2 are too small to tell from none, and taken as none. The fit misses the energies by 0.01 meV per spin, where those energies span 0.10 meV per spin. The spins are V 1.0 μB, by the orders' net moments.", "The chief couplings in meV, each with the first atom's number of such neighbours: V–V +0.02 (2 at 8.20 Å), +0.04 (2 at 8.66 Å), −0.02 (2 at 9.33 Å).", "All of one atom's couplings add up to: V +0.09 meV.", "Cooled in UppASD, the model ends in a spiral with a period of about 27 Å, 0.02 meV per spin below this order. That gain is 28.6% of the cooled state's energy. In that state the V–V pairs at 8.66 Å that are parallel in this order have a mean cosine of +0.71, and the V–V pairs at 9.33 Å that are parallel in this order have a mean cosine of −0.73.", "In a classical Monte Carlo (UppASD) the cooled state orders at 0.19 K, against 0.46 K in mean field. That state isn't the collinear order that was calculated. The order's stiffness depends on distant couplings, which stand in for all longer ones, so the Monte Carlo's figure is rough. The Curie–Weiss temperature is +0.33 K for these classical spins.", "The remaining notes are on the crystal's structure and ground state.", "The magnetic order is undecided, since the lowest states are too close to rank with confidence."]}, "run_times": {"this_property": ["r²SCAN+rVV10 single point, 12 runs (spin-polarised): from 29 s (64 atoms, 6 k-points) to 99 s (128 atoms, 6 k-points) on 16 vCPUs (AMD EPYC), summing to 10 min.", "UppASD, classical Heisenberg Monte Carlo temperature scan with the model's ground state (4 spins and 12 couplings per cell, supercells of some thousands of spins): 18 s on 16 vCPUs (Intel Xeon).", "Together these used 2.8 vCPU-hours."]}}